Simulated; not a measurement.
{"formula": "Mn2SiO4", "space_group": "Pnma", "property": "the elastic constants, and the bulk, shear and Young's moduli", "method": {"name": "small strains, starting from the crystal as relaxed in revPBE", "program": "our DFT code", "run_in": "revPBE", "as_run": ["Our DFT code strained the relaxed crystal, in revPBE."], "in_general": "The cell is strained slightly along each independent direction, its atoms are relaxed, and the elastic constants are read from the stresses, in the ground state's own method and magnetic order. The moduli are Hill's means for a dense polycrystal at 0 K. They say how a perfect crystal gives at first, and nothing of when it yields or breaks. Our DFT code, VASP or ABINIT gives the forces and stresses, and our own scripts fit the constants to them. Outside our DFT code they also relax the atoms, and they correct VASP's stress for its cutoff."}, "notes": ["Our DFT code strained the relaxed crystal, in revPBE."], "values": {"bulk_modulus_in_GPa": 106, "shear_modulus_in_GPa": 35, "Young's_modulus_in_GPa": 94}, "structure": {"cell": {"a": 10.767, "b": 6.345, "c": 4.965}, "sites": [["Mn", "4a", 0, 0, 0], ["Mn", "4c", 0.2168, 0.25, 0.4854], ["Si", "4c", 0.4036, 0.25, 0.9256], ["O", "4c", 0.0469, 0.25, 0.7119], ["O", "4c", 0.406, 0.25, 0.2564], ["O", "8d", 0.1634, 0.5405, 0.2863]], "relaxed_in": "revPBE", "starting_structure": "a measured one from the Crystallography Open Database"}, "notes_on_the_results": {"notes": ["Elastic constants in GPa (atoms relaxed under strains of about 1%, x along a and y in the plane of a and b): C₁₁ = 135, C₁₂ = 77.9, C₁₃ = 66.4, C₂₂ = 177, C₂₃ = 78.3, C₃₃ = 213, C₄₄ = 34.9, C₅₅ = 34.9, C₆₆ = 17.5.", "A polycrystal, by Hill's mean: bulk modulus 106 GPa, shear modulus 34.7 GPa, Young's modulus 93.8 GPa, Poisson's ratio 0.35."]}, "run_times": {"this_calculation": ["Our DFT code, revPBE relaxation in a fixed cell for the elastic constants, 7 runs (28 atoms, 60 k-points, spin-polarised): from 19 s (1 step) to 2.5 min (7 steps) on 16 vCPUs, summing to 9.8 min."]}}